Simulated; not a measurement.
{"formula": "CaMn3(CO3)4", "space_group": "R32", "property": "magnetic ground state among collinear orders", "method": {"name": "r²SCAN+U (U = 1.7 eV on Mn)", "program": "dft", "known_error": "On oxides and halides with a U in our tests, it told rightly whether a magnet has a net moment or is an antiferromagnet in 158 of 184, missed measured ordered moments by 0.3 μB on average, and gave an order to 10 of 11 that really have none. Its competing phases and elements may have used one too. Put on one zero, their energies agreed within 0.13 meV per atom in nine of ten, but about one magnetic run in fifty ended in another state."}, "notes": ["The moments are spins alone, and a site's is that within a sphere whose radius is about 0.4 of its atom's shortest bond.", "In our tests on oxides of divalent Mn or Ni, the gap in r²SCAN with a U was mostly too narrow, by up to 1.8 eV."], "caution": "Some of these results are doubtful; see the notes after them.", "values": {"magnetic_order": "antiferromagnetic", "kind_of_order_is_decided_in_this_method": true, "net_moment_μB_per_formula_unit": 0.0, "site_moments_μB": {"Mn": [4.25, -4.25]}, "list_of_orders": [{"order": "the ground state's order (spins opposed in none of the Mn–Mn pairs at 3.50 Å and 2/3 at 4.33 Å)", "energy_meV_per_magnetic_atom": -3.8}, {"order": "spins opposed in 1/3 of the Mn–Mn pairs at 3.50 Å and 1/3 at 4.33 Å", "energy_meV_per_magnetic_atom": -3.7}, {"order": "spins opposed in 1/3 of the Mn–Mn pairs at 3.50 Å and all at 4.33 Å", "energy_meV_per_magnetic_atom": -3.0}, {"order": "spins opposed in 2/3 of the Mn–Mn pairs at 3.50 Å and none at 4.33 Å", "energy_meV_per_magnetic_atom": -2.3}, {"order": "spins opposed in all of the Mn–Mn pairs at 3.50 Å and all at 4.33 Å", "energy_meV_per_magnetic_atom": -1.7}, {"order": "parallel spins", "energy_meV_per_magnetic_atom": 0}]}, "structure": {"cell": {"a": 9.734, "c": 8.09}, "sites": [["Ca", "3a", 0, 0, 0], ["Mn", "9d", 0.534, 0, 0], ["C", "3b", 0, 0, 0.5], ["C", "9e", 0.4629, 0, 0.5], ["O", "9e", 0.5949, 0, 0.5], ["O", "9e", 0.868, 0, 0.5], ["O", "18f", -0.0008, 0.2003, 0.8244]], "relaxed_in": "r²SCAN+U (U = 1.7 eV on Mn)", "starting_structure": "a calculated one from the Alexandria database"}, "ground_state": {"method": "r²SCAN+U", "program": "dft", "energy_above_hull_meV_per_atom": 15}, "notes_on_the_results": {"notes": ["By their coarse meshes of k-points, the list's energies can be several meV off.", "Spins are parallel out to 3.50 Å, and opposed in 2/3 of the Mn–Mn pairs at 4.33 Å and in 2/3 at 4.90 Å. The spins form (110) layers 1.9 to 2.9 Å apart, two up and two down.", "This is the lowest state found from eight collinear starts. The list's distances and energies, per Mn, are from rougher runs with fewer k-points, on the structure relaxed from parallel spins. With the full k-points, and relaxed only where that promised a gain, this state lies 3.8 meV per Mn below parallel spins. Relaxing this order promised next to no gain, so its structure is the one to which the parallel start relaxed. The list leaves out further states, from −1.5 up."]}}